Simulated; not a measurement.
{"formula": "C12H10Cl2HgN2O4", "space_group": "P-1", "property": "phonon spectrum", "method": {"name": "harmonic phonons by finite displacements in r²SCAN+rVV10", "program": "The DFT code for the forces and phonopy 4.13 for the dynamical matrices, with our own scripts for the force constants, their interpolation and the sums", "known_error": "In our tests of r²SCAN on insulators without moments, the highest optical frequency at Γ, without any longitudinal shift, was typically 1.3% from the measured one (91 crystals) and the entropy at 298 K 1.2% (62), with nine in ten within about 6 and 4%, but one soft polar mode was 30% too low. Those tests had phonopy's usual interpolation, and not this one, which hasn't been tested against measurement. It's least sure for the softest sound waves, which it can make too stiff or too soft, and so for the displacements, above all in layers, chains or molecules."}, "notes": ["The force constants are from frozen waves at 8 distinct wavevectors, on a superlattice that is at least 7 Å across. 2 further waves were calculated apart, and the interpolation doesn't use them.", "The LO–TO splitting is from Born charges and ε∞ found by perturbation theory with r²SCAN.", "The sums over the modes are given whether or not the crystal survives to each temperature, and leave out anharmonicity and thermal expansion.", "An instability between the calculated wavevectors could be missed, as could a weak one to a uniform strain.", "The Debye temperature is that of a Debye spectrum with the same mean frequency, and can lie far from the usual one, which rests on the sound waves.", "Wavevectors q are in the reciprocal axes of the conventional cell.", "The values leave out spin–orbit coupling.", "The remaining notes are on the crystal's structure and ground state.", "The gap in r²SCAN+rVV10 is typically 20 to 30% too narrow, by our tests."], "caution": "Some of these results are doubtful; see the notes after them.", "structure": {"cell": {"a": 3.726, "b": 6.483, "c": 14.311, "alpha": 98.81, "beta": 96.02, "gamma": 96.58}, "sites": [["N", "2i", 0.063, 0.22, 0.1547], ["H", "2i", 0.0647, 0.5219, 0.4089], ["H", "2i", 0.1355, 0.5282, 0.8958], ["H", "2i", 0.1411, 0.3217, 0.7345], ["H", "2i", 0.2606, -0.0189, 0.2154], ["H", "2i", 0.388, 0.1484, 0.536], ["Hg", "1a", 0, 0, 0], ["C", "2i", 0.0641, 0.4381, 0.3373], ["C", "2i", 0.0455, 0.5891, 0.8322], ["C", "2i", 0.0484, 0.475, 0.7417], ["C", "2i", 0.1728, 0.1354, 0.2299], ["C", "2i", 0.1786, 0.2391, 0.3228], ["C", "2i", 0.3113, 0.1338, 0.4012], ["O", "2i", 0.2777, 0.2293, 0.4871], ["O", "2i", 0.4463, 0.9683, 0.386], ["Cl", "2i", 0.4667, 0.7672, 0.0681]], "relaxed_in": "r²SCAN+rVV10", "starting_structure": "a measured one from the Crystallography Open Database"}, "values": {"has_imaginary_modes": null, "highest_frequency_cm-1": 3193, "optical_frequencies_at_gamma_cm-1": [22, 47, 53, 70, 75, 89, 92, 102, 107, 109, 114, 118, 123, 132, 136, 154, 157, 159, 200, 202, 204, 214, 269, 318, 390, 390, 397, 433, 435, 440, 526, 566, 648, 650, 684, 704, 708, 709, 752, 754, 823, 835, 851, 852, 978, 979, 1001, 1002, 1018, 1019, 1027, 1029, 1044, 1045, 1065, 1065, 1131, 1134, 1168, 1170, 1218, 1218, 1322, 1331, 1332, 1348, 1357, 1358, 1455, 1456, 1481, 1494, 1497, 1503, 1599, 1600, 1624, 1630, 1654, 1683, 2734, 2868, 3164, 3164, 3179, 3180, 3186, 3187, 3192, 3193], "frequencies_at_zone_boundary_cm-1": {"q = (0, 0, 1/2)": [8, 17, 22, 38, 48, 51, 57, 76, 89, 95, 99, 103, 113, 115, 120, 128, 129, 135, 155, 158, 164, 197, 205, 206, 214, 270, 320, 390, 390, 397, 433, 435, 440, 527, 569, 648, 650, 684, 705, 708, 708, 752, 754, 824, 835, 851, 852, 978, 979, 1002, 1002, 1018, 1019, 1026, 1029, 1044, 1046, 1065, 1065, 1131, 1135, 1169, 1171, 1217, 1220, 1322, 1331, 1332, 1349, 1359, 1385, 1454, 1456, 1486, 1494, 1497, 1504, 1599, 1601, 1629, 1630, 1654, 1683, 2734, 2921, 3164, 3164, 3179, 3179, 3186, 3187, 3192, 3193], "q = (0, 1/2, 0)": [24, 33, 48, 49, 52, 58, 76, 81, 81, 88, 102, 103, 105, 111, 117, 121, 124, 129, 151, 156, 156, 195, 205, 207, 210, 271, 313, 397, 399, 399, 433, 435, 440, 527, 569, 648, 650, 686, 701, 710, 710, 757, 757, 822, 835, 848, 849, 975, 976, 996, 998, 1022, 1023, 1031, 1032, 1042, 1045, 1063, 1066, 1135, 1136, 1164, 1174, 1219, 1230, 1328, 1329, 1334, 1336, 1350, 1356, 1455, 1457, 1482, 1490, 1496, 1503, 1599, 1600, 1624, 1625, 1656, 1709, 2731, 2873, 3164, 3164, 3179, 3179, 3186, 3187, 3192, 3193], "q = (0, 1/2, 1/2)": [25, 36, 42, 48, 51, 55, 74, 79, 79, 96, 97, 106, 107, 109, 117, 123, 126, 131, 152, 155, 159, 194, 205, 207, 208, 273, 312, 397, 399, 399, 433, 435, 440, 528, 569, 649, 650, 686, 700, 710, 710, 757, 757, 823, 834, 848, 849, 975, 976, 996, 998, 1021, 1023, 1031, 1032, 1042, 1044, 1063, 1066, 1135, 1136, 1165, 1173, 1220, 1229, 1328, 1330, 1334, 1335, 1351, 1355, 1455, 1457, 1483, 1490, 1496, 1503, 1599, 1600, 1622, 1627, 1656, 1709, 2731, 2876, 3164, 3164, 3179, 3179, 3186, 3187, 3192, 3193], "q = (1/2, 1/2, 0)": [32, 49, 50, 61, 67, 67, 77, 88, 90, 92, 99, 121, 122, 124, 128, 128, 132, 146, 155, 159, 194, 201, 218, 221, 222, 270, 313, 397, 406, 406, 438, 438, 440, 527, 566, 646, 648, 681, 700, 713, 713, 760, 765, 822, 833, 850, 850, 976, 976, 997, 1002, 1016, 1028, 1028, 1041, 1043, 1061, 1064, 1065, 1132, 1136, 1165, 1168, 1216, 1217, 1312, 1332, 1333, 1334, 1352, 1354, 1454, 1455, 1481, 1483, 1496, 1501, 1598, 1601, 1620, 1622, 1657, 1684, 2734, 2823, 3164, 3164, 3179, 3180, 3186, 3186, 3192, 3193], "q = (1/2, 1/2, 1/2)": [32, 38, 53, 60, 64, 75, 84, 85, 89, 92, 98, 110, 122, 123, 125, 132, 138, 145, 157, 162, 189, 209, 213, 220, 223, 269, 314, 397, 406, 406, 438, 439, 439, 527, 566, 646, 648, 681, 701, 713, 713, 760, 765, 821, 834, 850, 850, 976, 976, 997, 1002, 1016, 1027, 1029, 1041, 1043, 1062, 1063, 1065, 1133, 1135, 1166, 1167, 1216, 1218, 1312, 1332, 1333, 1334, 1353, 1353, 1454, 1455, 1481, 1483, 1496, 1501, 1599, 1600, 1620, 1622, 1657, 1684, 2734, 2823, 3164, 3164, 3179, 3179, 3186, 3186, 3192, 3193], "q = (1/2, 0, 1/2)": [36, 44, 61, 71, 72, 74, 76, 87, 91, 98, 101, 117, 123, 125, 132, 138, 142, 148, 150, 160, 195, 207, 212, 218, 220, 272, 309, 396, 397, 397, 437, 438, 442, 528, 568, 646, 649, 681, 701, 713, 713, 758, 761, 821, 835, 852, 853, 980, 981, 1002, 1004, 1015, 1024, 1027, 1041, 1043, 1062, 1062, 1067, 1132, 1135, 1163, 1170, 1216, 1218, 1321, 1325, 1332, 1332, 1351, 1356, 1454, 1455, 1478, 1484, 1497, 1503, 1600, 1600, 1619, 1622, 1654, 1680, 2734, 2824, 3164, 3164, 3179, 3179, 3186, 3186, 3192, 3193], "q = (1/2, 0, 0)": [37, 47, 51, 69, 72, 76, 76, 87, 88, 95, 103, 121, 124, 126, 135, 140, 141, 148, 148, 159, 195, 205, 213, 215, 220, 272, 309, 396, 397, 398, 437, 438, 443, 528, 568, 647, 648, 681, 701, 712, 714, 758, 761, 821, 834, 852, 853, 980, 981, 1001, 1004, 1014, 1024, 1027, 1041, 1042, 1062, 1063, 1067, 1132, 1135, 1163, 1169, 1217, 1218, 1321, 1325, 1332, 1332, 1351, 1355, 1454, 1455, 1478, 1484, 1496, 1503, 1599, 1600, 1619, 1623, 1654, 1680, 2734, 2824, 3164, 3164, 3179, 3179, 3186, 3186, 3192, 3193]}, "dispersion_cm-1": {"(ζ, 0, 0)": {"ζ = 0": [0, 0, 0, 22, 47, 53, 70, 80, 89, 92, 103, 109, 109, 114, 119, 132, 133, "…", 3180, 3186, 3187, 3192, 3193], "ζ = 1/4*": [23, 33, 50, 53, 58, 75, 83, 88, 93, 99, 102, 103, 112, 123, 133, "…", 3179, 3186, 3187, 3192, 3193], "ζ = 1/2": [37, 47, 51, 69, 72, 75, 76, 87, 88, 95, 103, 121, 124, 126, 135, "…", 3179, 3186, 3186, 3192, 3193]}, "(0, ζ, 0)": {"ζ = 0": [0, 0, 0, 22, 47, 53, 70, 75, 89, 92, 103, 109, 111, 114, 119, 124, 132, "…", 3179, 3186, 3187, 3192, 3193], "ζ = 1/4*": [17, 23, 33, 36, 53, 55, 73, 77, 84, 93, 100, 105, 108, 113, 119, "…", 3179, 3186, 3187, 3192, 3193], "ζ = 1/2": [24, 33, 48, 49, 52, 58, 75, 81, 81, 88, 102, 103, 105, 111, 117, "…", 3179, 3186, 3187, 3192, 3193]}, "(0, 0, ζ)": {"ζ = 0": [0, 0, 0, 22, 47, 55, 70, 76, 89, 92, 103, 109, 113, 114, 119, 123, 132, "…", 3179, 3186, 3187, 3192, 3193], "ζ = 1/4*": [5, 13, 20, 26, 48, 49, 67, 78, 88, 92, 103, 104, 109, 117, 120, "…", 3179, 3186, 3187, 3192, 3193], "ζ = 1/2": [8, 17, 22, 38, 48, 51, 57, 76, 89, 95, 99, 103, 113, 115, 120, "…", 3179, 3186, 3187, 3192, 3193]}}, "density_of_states": {"bin_width_cm-1": 200, "percent_of_modes": [23, 8, 6, 9, 8, 14, 9, 8, 5, 0, 0, 0, 0, 1, 1, 9]}, "mean_frequency_cm-1": 1002, "mean_frequency_by_element_cm-1": {"N": 715, "H": 1669, "Hg": 70, "C": 880, "O": 501, "Cl": 146}, "debye_temperature_of_the_mean_frequency_K": 1922, "widest_gap_cm-1": 1017, "branch_groups": [{"branches": 25, "range_cm-1": [0, 223], "kinetic_energy_percent": {"C": 32, "Cl": 24, "O": 21, "Hg": 12}}, {"branches": 1, "range_cm-1": [269, 274], "kinetic_energy_percent": {"O": 59, "C": 28}}, {"branches": 1, "range_cm-1": [309, 322], "kinetic_energy_percent": {"C": 43, "O": 42, "H": 11}}, {"branches": 3, "range_cm-1": [390, 407], "kinetic_energy_percent": {"C": 57, "H": 20, "O": 16}}, {"branches": 3, "range_cm-1": [433, 443], "kinetic_energy_percent": {"C": 48, "N": 21, "O": 20, "H": 11}}, {"branches": 1, "range_cm-1": [526, 528], "kinetic_energy_percent": {"O": 51, "C": 40}}, {"branches": 1, "range_cm-1": [565, 576], "kinetic_energy_percent": {"O": 62, "C": 30}}, {"branches": 2, "range_cm-1": [646, 651], "kinetic_energy_percent": {"C": 64, "N": 29}}, {"branches": 1, "range_cm-1": [681, 686], "kinetic_energy_percent": {"C": 49, "O": 39}}, {"branches": 3, "range_cm-1": [700, 714], "kinetic_energy_percent": {"C": 51, "H": 25, "N": 13, "O": 11}}, {"branches": 2, "range_cm-1": [752, 765], "kinetic_energy_percent": {"C": 64, "H": 27}}, {"branches": 1, "range_cm-1": [821, 824], "kinetic_energy_percent": {"C": 47, "O": 30, "N": 14}}, {"branches": 1, "range_cm-1": [833, 835], "kinetic_energy_percent": {"O": 41, "C": 39, "N": 12}}, {"branches": 2, "range_cm-1": [848, 853], "kinetic_energy_percent": {"H": 51, "C": 45}}, {"branches": 2, "range_cm-1": [974, 981], "kinetic_energy_percent": {"H": 71, "C": 28}}, {"branches": 2, "range_cm-1": [995, 1004], "kinetic_energy_percent": {"H": 72, "C": 28}}, {"branches": 8, "range_cm-1": [1014, 1067], "kinetic_energy_percent": {"H": 52, "C": 40}}, {"branches": 2, "range_cm-1": [1131, 1136], "kinetic_energy_percent": {"H": 65, "C": 28}}, {"branches": 2, "range_cm-1": [1163, 1174], "kinetic_energy_percent": {"C": 49, "H": 27, "O": 20}}, {"branches": 2, "range_cm-1": [1216, 1230], "kinetic_energy_percent": {"H": 69, "C": 30}}, {"branches": 6, "range_cm-1": [1312, 1385], "kinetic_energy_percent": {"C": 48, "H": 36}}, {"branches": 2, "range_cm-1": [1454, 1457], "kinetic_energy_percent": {"H": 42, "C": 38, "N": 15}}, {"branches": 4, "range_cm-1": [1478, 1505], "kinetic_energy_percent": {"C": 48, "H": 42}}, {"branches": 2, "range_cm-1": [1598, 1601], "kinetic_energy_percent": {"C": 77, "H": 13}}, {"branches": 2, "range_cm-1": [1619, 1631], "kinetic_energy_percent": {"C": 81, "H": 11}}, {"branches": 1, "range_cm-1": [1652, 1657], "kinetic_energy_percent": {"C": 57, "H": 27, "O": 15}}, {"branches": 1, "range_cm-1": [1680, 1712], "kinetic_energy_percent": {"C": 67, "O": 26}}, {"branches": 1, "range_cm-1": [2729, 2736], "kinetic_energy_percent": {"H": 91}}, {"branches": 1, "range_cm-1": [2823, 2945], "kinetic_energy_percent": {"H": 94}}, {"branches": 2, "range_cm-1": [3164, 3164], "kinetic_energy_percent": {"H": 92}}, {"branches": 2, "range_cm-1": [3179, 3180], "kinetic_energy_percent": {"H": 92}}, {"branches": 4, "range_cm-1": [3186, 3193], "kinetic_energy_percent": {"H": 91}}], "zero_point_energy_meV_per_atom": 186.3, "vibrational_free_energy_meV_per_atom": {"50 K": 186, "100 K": 184, "200 K": 176, "298 K": 164, "600 K": 107, "1000 K": -8}, "vibrational_entropy_J_per_K_mol_atoms": {"50 K": 2.0, "100 K": 5.0, "200 K": 9.7, "298 K": 13.5, "600 K": 22.8, "1000 K": 32.2}, "isochoric_heat_capacity_J_per_K_mol_atoms": {"50 K": 3.1, "100 K": 5.5, "200 K": 8.2, "298 K": 10.6, "600 K": 16.4, "1000 K": 20.2}, "isochoric_specific_heat_at_298_K_J_per_g_K": 0.634, "mean_on_site_force_constant_N_per_m": {"N": 629, "H": 225, "Hg": 90, "C": 819, "O": 490, "Cl": 51}, "rms_displacement_along_one_axis_at_298_K_Å": null, "rms_displacement_along_one_axis_at_0_K_Å": null, "rms_displacement_by_axis_at_298_K_Å": null}, "ground_state": {"method": "r²SCAN+rVV10", "program": "dft", "energy_above_hull_meV_per_atom": 214, "magnetic_order": "none"}, "notes_on_the_results": {"notes": ["For the interpolation, each force constant, apart from the dipoles' part, which is summed by Ewald's method, is shared among its pair's periodic images, with weights that fall as the seventh power of their distance, and the shares are then adjusted to meet Born and Huang's conditions of rotational invariance and zero stress. That leaves the modes at the superlattice's own wavevectors as they were calculated.", "Calculated apart, the lowest mode is 22 cm⁻¹ at q = (1/5, 0, 0), where the interpolation gives 19, and 33 cm⁻¹ at q = (−1/5, 2/5, 2/5), where the interpolation gives 30.", "The mode of 8 cm⁻¹ at q = (0, 0, 1/2) is within the calculation's noise of zero, and so might be imaginary.", "The optical frequencies at Γ are without the shift of the longitudinal modes, which takes none above the highest.", "The zone's boundary is listed only where a wave doubles the cell. The softest mode there has 60% of its kinetic energy on Hg, 19% on Cl and 13% on C.", "A mode at Γ or on the zone's boundary is too soft, beside the calculation's noise, to be sure of its frequency or that it's real, so the displacements are unsettled and may be far off, and the sums at 50 to 200 K are less sure than the rest.", "The dispersion's lines are in the reciprocal axes of the conventional cell, and run from Γ up to the wave that doubles the primitive cell. A point with * is interpolated, which is least sure for the lowest branches, and can make a real mode imaginary, or an imaginary one real. At ζ = 0 the longitudinal modes have their shift for that direction. On a superlattice under 10 Å across, a low mode with * can be off by half or more, as one was in our test of HfVGe. Only the lowest and the highest modes are listed, and … stands for the rest.", "The remaining notes are on the crystal's structure and ground state.", "Its volume ends 7% smaller than in the measured structure from which it began. The calculation leaves out thermal and zero-point expansion."]}, "run_times": {"this_property": ["r²SCAN+rVV10 single point, 533 runs: from 9 s (31 atoms, 96 k-points) to 2.7 min (155 atoms, 18 k-points) on 16 vCPUs, summing to 7.6 h.", "r²SCAN DFPT permittivity and Born charges with their ground state (31 atoms, 48 k-points, further k-points of its own for the field's response): 16 s on 16 vCPUs (AMD EPYC).", "phonopy, phonon spectrum and thermal properties from given force constants (31 atoms): 60 s on 4 vCPUs (Intel Xeon).", "phonopy, phonon spectrum and thermal properties from given force constants (31 atoms): 4.2 min on 1 vCPU (Intel Xeon).", "phonopy, phonon density of states from given force constants (31 atoms): 85 s on 1 vCPU (Intel Xeon).", "phonopy, phonon dispersion from given force constants (31 atoms): 2 s on 1 vCPU (Intel Xeon).", "Together these used 122 vCPU-hours."]}}